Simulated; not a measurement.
{"material": "amorphous Zr₀.₇Si₀.₃O₂ on monolayer WSe₂", "family": "amorphous insulators on monolayer channels", "design": {"channel": "WSe2", "host": "Zr", "guest": "Si", "share": 0.3, "nitrogen": 0}, "what": "one cell of amorphous Zr₀.₇Si₀.₃O₂", "formula": "Zr24O68Si10", "method": "Quenched from the melt with the learned potential PET-MAD, which also gave the vibrations, and relaxed with its cell in r²SCAN (our DFT code). The gap with vibrations is from one snapshot, so its difference from the gap at rest is noisy. A gap is at Γ. It passes over one filled level for every 20 anions, and up to as many empty ones that are spread over fewer than ten atoms. The optical permittivity is from r²SCAN in VASP.", "check_against_measurements": {"summary": "This method failed its check, against 20 barriers for holes by photoemission on MoS₂ and WS₂ of one or more layers. A change of insulator was 1.31 eV off (root mean square), where 0.5 was allowed and predicting no change gives 1.28. The values were 1.0 eV off, and the worst, one each of TiO₂ and ZnO, 2.5 eV. Three changes of channel on silica were 0.95 eV off, against 0.57. Six conduction edges by internal photoemission were from 0.4 eV too low to 1.4 eV too high. These figures are from before hydrogen was tethered to the anions in the melt. The channel's gap, which the barrier for electrons subtracts, is unchecked, as are the density, the permittivity and the bonds.", "properties": {}}, "caveats": ["By our own rule, a cell is partly crystallised if its cations' strongest Bragg peak is over half a perfect crystal's. Glassy ones have 0.15 to 0.4 of it, and some lie between.", "The hybrid's gaps of these glasses can miss those of real films by about 2 eV either way. Silica's is 9.9 eV against a measured 8.9 (Afanas'ev and Stesmans, 2000)."], "quench_ps": 13.8, "partly_crystallised": false, "density_g_cm3": 4.265, "optical_permittivity_zz": 3.735, "gap_ev": {"r2scan": 4.563, "hse06": 5.677, "dielectric_dependent_pbe0": 6.624, "dielectric_dependent_pbe0_with_vibrations": 6.357}, "cations": {"Si": {"anions_around": 4.0, "median_bond_angstrom": 1.628}, "Zr": {"anions_around": 6.25, "median_bond_angstrom": 2.126}}, "largest_force_left_ev_angstrom": 0.052, "structure_from_learned_potential": {"lattice_angstrom": [[11.155, 0.0, 0.0], [0.0, 11.155, 0.0], [0.0, 0.0, 11.155]], "sites_fractional": [["Si", 0.9762, 0.1537, 0.285], ["Si", 0.8991, 0.9129, 0.8994], ["O", 0.4098, 0.7082, 0.7936], ["O", 0.9378, 0.884, 0.0394], ["Zr", 0.2847, 0.1335, 0.2856], ["O", 0.5029, 0.7674, 0.2652], ["O", 0.3885, 0.4672, 0.846], ["Zr", 0.4825, 0.3562, 0.214], ["O", 0.1808, 0.4363, 0.4612], ["O", 0.679, 0.2097, 0.8668], ["Si", 0.4465, 0.8799, 0.3359], ["O", 0.6898, 0.9852, 0.1881], ["O", 0.9872, 0.1997, 0.4231], ["Zr", 0.4067, 0.6482, 0.1693], ["Zr", 0.09, 0.5606, 0.5707], ["Zr", 0.6016, 0.9988, 0.5874], ["O", 0.8259, 0.4756, 0.2219], ["O", 0.6321, 0.989, 0.7822], ["O", 0.0362, 0.098, 0.6169], ["O", 0.549, 0.5325, 0.1508], ["Si", 0.3711, 0.1373, 0.7387], ["O", 0.587, 0.6734, 0.9465], ["O", 0.7199, 0.1083, 0.4513], ["O", 0.2818, 0.3556, 0.2366], ["O", 0.4705, 0.1091, 0.6385], ["O", 0.1622, 0.9769, 0.0262], ["O", 0.5437, 0.9653, 0.4067], ["O", 0.965, 0.6093, 0.4445], ["Si", 0.7357, 0.3395, 0.8949], ["O", 0.1079, 0.5012, 0.8861], ["Zr", 0.7034, 0.5791, 0.0394], ["Zr", 0.8867, 0.0392, 0.5242], ["O", 0.0617, 0.7825, 0.2581], ["Zr", 0.1466, 0.1678, 0.0251], ["Zr", 0.1318, 0.4677, 0.0709], ["O", 0.8038, 0.8132, 0.85], ["O", 0.2955, 0.7951, 0.1162], ["O", 0.6644, 0.2874, 0.2323], ["O", 0.9089, 0.6604, 0.6793], ["Zr", 0.0322, 0.3418, 0.8346], ["Zr", 0.8298, 0.8807, 0.197], ["O", 0.2118, 0.6223, 0.6899], ["O", 0.4946, 0.425, 0.3753], ["O", 0.8584, 0.3477, 0.8199], ["Zr", 0.1323, 0.2465, 0.5431], ["O", 0.4915, 0.9024, 0.9666], ["O", 0.5003, 0.8565, 0.6444], ["O", 0.1906, 0.6861, 0.4866], ["O", 0.6769, 0.676, 0.7306], ["O", 0.1677, 0.7564, 0.9108], ["Zr", 0.1443, 0.0101, 0.7398], ["O", 0.3938, 0.9737, 0.2346], ["Zr", 0.1131, 0.7975, 0.0724], ["Zr", 0.5731, 0.5194, 0.4959], ["O", 0.0794, 0.1642, 0.8559], ["O", 0.2877, 0.5622, 0.0461], ["Zr", 0.3491, 0.9599, 0.0487], ["O", 0.7593, 0.8968, 0.5605], ["O", 0.6051, 0.4352, 0.646], ["Zr", 0.9395, 0.623, 0.2563], ["O", 0.7069, 0.6273, 0.4642], ["O", 0.8422, 0.7751, 0.3366], ["O", 0.0918, 0.4875, 0.2565], ["O", 0.0313, 0.3219, 0.0277], ["O", 0.7674, 0.3651, 0.0379], ["O", 0.3135, 0.1352, 0.0934], ["O", 0.4677, 0.1871, 0.2883], ["Si", 0.8137, 0.6755, 0.7908], ["Zr", 0.1368, 0.8487, 0.4197], ["Zr", 0.3372, 0.7523, 0.6055], ["O", 0.2631, 0.2191, 0.4368], ["O", 0.2127, 0.8892, 0.625], ["O", 0.4224, 0.2404, 0.8246], ["O", 0.3487, 0.8327, 0.4314], ["O", 0.2426, 0.3211, 0.9611], ["O", 0.4663, 0.3337, 0.0363], ["O", 0.0086, 0.9183, 0.8092], ["O", 0.828, 0.0392, 0.9062], ["O", 0.188, 0.0023, 0.358], ["O", 0.244, 0.1755, 0.6743], ["Zr", 0.8328, 0.7354, 0.5168], ["Si", 0.2219, 0.4613, 0.3225], ["Si", 0.7906, 0.3413, 0.1806], ["Zr", 0.6291, 0.1064, 0.3017], ["O", 0.3108, 0.5753, 0.2978], ["O", 0.3157, 0.03, 0.8269], ["O", 0.786, 0.1048, 0.6717], ["O", 0.0324, 0.6246, 0.0898], ["O", 0.9811, 0.8806, 0.5067], ["O", 0.8287, 0.5888, 0.9033], ["Zr", 0.2563, 0.6153, 0.863], ["Si", 0.7348, 0.0903, 0.8067], ["O", 0.7976, 0.7031, 0.1333], ["O", 0.882, 0.2351, 0.2108], ["Si", 0.3829, 0.3394, 0.9214], ["O", 0.453, 0.6072, 0.5904], ["Zr", 0.5387, 0.5449, 0.7673], ["Zr", 0.5604, 0.8212, 0.8272], ["O", 0.9176, 0.0201, 0.2994], ["O", 0.0717, 0.386, 0.6569], ["O", 0.1009, 0.1635, 0.2093], ["O", 0.6399, 0.447, 0.8846]]}, "structure_after_r2scan": {"lattice_angstrom": [[10.974, 0.02, 0.073], [0.02, 11.202, 0.06], [0.073, 0.06, 11.27]], "sites_fractional": [["Si", 0.9748, 0.1519, 0.2876], ["Si", 0.8945, 0.9128, 0.899], ["O", 0.4158, 0.7028, 0.7943], ["O", 0.9335, 0.8808, 0.0362], ["Zr", 0.283, 0.1293, 0.2873], ["O", 0.5038, 0.766, 0.2646], ["O", 0.3889, 0.466, 0.8436], ["Zr", 0.4801, 0.3554, 0.2113], ["O", 0.1802, 0.4392, 0.4596], ["O", 0.678, 0.212, 0.8639], ["Si", 0.4467, 0.878, 0.335], ["O", 0.69, 0.987, 0.1897], ["O", 0.9858, 0.1977, 0.4235], ["Zr", 0.4099, 0.6502, 0.1643], ["Zr", 0.0882, 0.5612, 0.5732], ["Zr", 0.5982, 0.9963, 0.5855], ["O", 0.8267, 0.4726, 0.218], ["O", 0.6293, 0.9908, 0.7782], ["O", 0.0419, 0.0963, 0.6149], ["O", 0.5499, 0.5288, 0.1512], ["Si", 0.3732, 0.1428, 0.7399], ["O", 0.5894, 0.6857, 0.9637], ["O", 0.7194, 0.1064, 0.4542], ["O", 0.2769, 0.3617, 0.2311], ["O", 0.4697, 0.111, 0.6367], ["O", 0.1621, 0.9775, 0.0275], ["O", 0.5433, 0.9639, 0.4047], ["O", 0.9668, 0.6136, 0.4434], ["Si", 0.7351, 0.3403, 0.8951], ["O", 0.1093, 0.5015, 0.8911], ["Zr", 0.7051, 0.582, 0.0412], ["Zr", 0.8885, 0.0384, 0.5279], ["O", 0.0539, 0.7869, 0.2517], ["Zr", 0.1461, 0.1677, 0.0271], ["Zr", 0.1341, 0.4666, 0.0739], ["O", 0.8006, 0.8136, 0.8457], ["O", 0.2965, 0.7958, 0.112], ["O", 0.663, 0.2893, 0.2343], ["O", 0.9104, 0.6596, 0.6786], ["Zr", 0.0383, 0.3428, 0.8367], ["Zr", 0.8309, 0.8807, 0.1995], ["O", 0.2136, 0.6177, 0.6904], ["O", 0.4833, 0.4247, 0.3709], ["O", 0.8621, 0.3496, 0.823], ["Zr", 0.1327, 0.2479, 0.5434], ["O", 0.4927, 0.9055, 0.9629], ["O", 0.5018, 0.8539, 0.6443], ["O", 0.1888, 0.6901, 0.4922], ["O", 0.6764, 0.6708, 0.737], ["O", 0.168, 0.7578, 0.9076], ["Zr", 0.1459, 0.0133, 0.7435], ["O", 0.3911, 0.9706, 0.2349], ["Zr", 0.1125, 0.7966, 0.0672], ["Zr", 0.5701, 0.5127, 0.4893], ["O", 0.0778, 0.1644, 0.8607], ["O", 0.2911, 0.5634, 0.0434], ["Zr", 0.3513, 0.9624, 0.0496], ["O", 0.7602, 0.8964, 0.5656], ["O", 0.603, 0.4272, 0.6379], ["Zr", 0.9364, 0.6213, 0.2559], ["O", 0.7083, 0.6206, 0.4678], ["O", 0.8343, 0.7765, 0.339], ["O", 0.0864, 0.4879, 0.2576], ["O", 0.032, 0.3226, 0.0309], ["O", 0.7646, 0.3603, 0.0371], ["O", 0.3141, 0.1361, 0.0954], ["O", 0.4671, 0.1849, 0.2854], ["Si", 0.8162, 0.6747, 0.792], ["Zr", 0.1326, 0.8426, 0.4086], ["Zr", 0.3369, 0.7534, 0.6057], ["O", 0.2624, 0.2194, 0.4338], ["O", 0.2225, 0.8894, 0.642], ["O", 0.4298, 0.2435, 0.8224], ["O", 0.347, 0.8313, 0.431], ["O", 0.2433, 0.3189, 0.9578], ["O", 0.4686, 0.3341, 0.0343], ["O", 0.0074, 0.9205, 0.8105], ["O", 0.8205, 0.0372, 0.9076], ["O", 0.1855, 0.001, 0.3643], ["O", 0.2449, 0.1841, 0.6772], ["Zr", 0.831, 0.7354, 0.5159], ["Si", 0.2194, 0.4652, 0.321], ["Si", 0.7906, 0.3398, 0.1778], ["Zr", 0.6325, 0.1077, 0.3035], ["O", 0.3059, 0.5811, 0.2924], ["O", 0.3165, 0.0383, 0.8301], ["O", 0.7933, 0.1063, 0.6744], ["O", 0.035, 0.6246, 0.0921], ["O", 0.9831, 0.8788, 0.5056], ["O", 0.8344, 0.5923, 0.9062], ["Zr", 0.2575, 0.6156, 0.862], ["Si", 0.7323, 0.0914, 0.8051], ["O", 0.7999, 0.7008, 0.1387], ["O", 0.8799, 0.2316, 0.2115], ["Si", 0.3862, 0.3393, 0.9197], ["O", 0.4561, 0.6049, 0.5879], ["Zr", 0.5389, 0.5385, 0.7557], ["Zr", 0.563, 0.8197, 0.8285], ["O", 0.9171, 0.0186, 0.3005], ["O", 0.0715, 0.3868, 0.6581], ["O", 0.1014, 0.1613, 0.2112], ["O", 0.6422, 0.4512, 0.8805]]}, "run_times": ["r²SCAN and HSE06 on the channel in our DFT code, 2 runs (3 to 12 atoms): 24 to 45 s each on 16 vCPUs (AMD EPYC, Intel Xeon).", "melt, quench and vibrations of the glass with PET-MAD, 6 runs (102 atoms): 1,764 to 1,959 s each on 4 vCPUs (AMD EPYC).", "r²SCAN relaxation of the glass in our DFT code, 6 runs (102 atoms): 129 to 312 s each on 16 vCPUs (AMD EPYC, Intel Xeon).", "levels of the glass in our DFT code, once with HSE06 and twice with dielectric-dependent PBE0, 6 runs (102 atoms): 191 to 314 s each on 16 vCPUs (AMD EPYC, Intel Xeon).", "melt and quench of the film with PET-MAD, 16 runs (132 atoms): 923 to 4,598 s each on 4 vCPUs (AMD EPYC, Intel Xeon).", "relaxation of the sheet on the film with PET-MAD and D3, 16 runs (168 atoms): 529 to 908 s each on 4 vCPUs (AMD EPYC).", "r²SCAN+rVV10 relaxation of the stack in our DFT code, 16 runs (168 atoms): 75 to 250 s each on 16 vCPUs (AMD EPYC, Intel Xeon)."]}